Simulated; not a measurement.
{"formula": "BaSrS2", "space_group": "P6_3/mmc", "property": "band gap under pressure", "method": {"name": "r²SCAN+rVV10, from cells of slightly less and more volume with the shape and atoms relaxed, at 0 K", "program": "dft", "known_error": "In our tests of r²SCAN on nine mostly stiff crystals without moments, the gap's dE/d ln V was on average 1.0 eV from the measured one and its dE/dP 7 meV per GPa, though a soft crystal's error per GPa can be many times that."}, "notes": ["The remaining notes are on the crystal's structure and ground state.", "The gap in r²SCAN+rVV10 is typically 20 to 30% too narrow, by our tests."], "caution": "The crystal's structure or ground state is in some doubt; see the notes after the results.", "structure": {"cell": {"a": 4.317, "c": 14.661}, "sites": [["Ba", "2c", "1/3", "2/3", 0.25], ["Sr", "2a", 0, 0, 0], ["S", "4f", "1/3", "2/3", 0.6169]], "relaxed_in": "r²SCAN+rVV10", "starting_structure": "a calculated one from the Alexandria database"}, "values": {"gap_slope_with_pressure_meV_per_GPa": -23.9, "gap_slope_with_log_volume_eV": 1.18, "least_direct_gap_slope_with_log_volume_eV": 1.03, "hydrostatic_bulk_modulus_GPa": 49.2}, "ground_state": {"method": "r²SCAN+rVV10", "program": "dft", "energy_above_hull_meV_per_atom": 36, "band_gap_eV": 2.48, "magnetic_order": "none"}, "notes_on_the_results": {"notes": ["With 2% less and more volume (steps of 0.02 in ln V), and the shape and atoms relaxed, the pressure changes by +1.03 and −0.94 GPa, which is a bulk modulus of 49.2 GPa. Each 1% of volume changes a by 0.36% and c by 0.28%.", "The r²SCAN+rVV10 gap changes by −24 meV when squeezed and by +23 meV when stretched, so dE/d ln V is 1.18 eV and dE/dP is −23.9 meV per GPa.", "The least direct gap changes by −22 meV when squeezed and by +19 meV when stretched, so its dE/d ln V is 1.03 eV and its dE/dP is −20.8 meV per GPa.", "The remaining notes are on the crystal's structure and ground state.", "Another structure of this formula, one from Alexandria in space group R-3m, lies 23 meV per atom below the crystal."]}, "run_times": {"this_property": ["r²SCAN+rVV10 relaxation in a fixed cell, 5 runs (8 atoms, 243 k-points): from 6 s (1 step) to 7 s (2 steps) on 16 vCPUs (Intel Xeon), summing to 34 s.", "r²SCAN+rVV10 single point with band energies, 3 runs (8 atoms, 54 k-points, bands at 27 k-points): 13 to 18 s each on 4 vCPUs (Intel Xeon), summing to 45 s.", "Together these used 12 vCPU-minutes."]}}